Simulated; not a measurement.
{"formula": "GeAs4Te7", "space_group": "P-3m1", "property": "electric field gradients and quadrupole couplings", "method": {"name": "r²SCAN+rVV10", "program": "dft", "known_error": "In our tests on 74 crystals, 83 quadrupole couplings of various elements lay typically 10% from the measured ones, and within 25% four times in five, though small ones can be far off."}, "notes": ["The gradients are for atoms at rest. Vzz is the tensor's principal value of largest size. A coupling is the size of eQVzz/h, for the isotope's tabulated quadrupole moment Q (Stone, IAEA, INDC(NDS)-0833, 2021). A site's number counts its element's sites in the structure's order.", "Spin–orbit coupling is left out, which can move the gradients at and beside Te. In our tests it moved some heavy elements' by next to nothing, and Bi's in Bi₂Se₃ by over half.", "The remaining notes are on the crystal's structure and ground state.", "The ground state's two gaps alone don't show whether spin–orbit coupling has inverted the bands.", "With spin–orbit coupling a gap in r²SCAN+rVV10 is usually too narrow, unless the bands are inverted, so it needn't be nearer the real one than the gap without."], "caution": "The crystal's structure or ground state is in some doubt; see the notes after the results.", "values": {"sites": {"Ge": {"Vzz_1e21_V_per_m2": 0.95, "asymmetry": 0.0, "isotope": "73Ge", "quadrupole_coupling_size_MHz": 4.51, "highest_NQR_line_MHz": 0.751}, "As1": {"Vzz_1e21_V_per_m2": 0.7, "asymmetry": 0.0, "Vzz_axis": "along c", "isotope": "75As", "quadrupole_coupling_size_MHz": 5.3, "highest_NQR_line_MHz": 2.65}, "As2": {"Vzz_1e21_V_per_m2": 1.14, "asymmetry": 0.0, "Vzz_axis": "along c", "isotope": "75As", "quadrupole_coupling_size_MHz": 8.59, "highest_NQR_line_MHz": 4.3}, "Te1": {"Vzz_1e21_V_per_m2": 8.05, "asymmetry": 0.0}, "Te2": {"Vzz_1e21_V_per_m2": -8.36, "asymmetry": 0.0}, "Te3": {"Vzz_1e21_V_per_m2": -7.75, "asymmetry": 0.0}, "Te4": {"Vzz_1e21_V_per_m2": 7.47, "asymmetry": 0.0}}}, "structure": {"cell": {"a": 4.076, "c": 23.197}, "sites": [["Ge", "1a", 0, 0, 0], ["As", "2d", "1/3", "2/3", 0.1554], ["As", "2d", "1/3", "2/3", 0.4211], ["Te", "1b", 0, 0, 0.5], ["Te", "2c", 0, 0, 0.2228], ["Te", "2d", "1/3", "2/3", 0.6471], ["Te", "2d", "1/3", "2/3", 0.9248]], "relaxed_in": "r²SCAN+rVV10", "starting_structure": "a calculated one from the Materials Project"}, "ground_state": {"method": "r²SCAN+rVV10", "program": "dft", "energy_above_hull_meV_per_atom": 21, "magnetic_order": "none"}, "notes_on_the_results": {"notes": ["By Löwdin's projections, As1's p orbital along the axis of Vzz holds 1.00 electrons, and the two across it 1.01 each on average; As2's p orbital along the axis of Vzz holds 1.00 electrons, and the two across it 1.01 each on average. These counts move charge from anions to cations, so they compare only between sites with like neighbours, and to about 0.03 electron. So small an imbalance says little about the gradient.", "The remaining notes are on the crystal's structure and ground state.", "In r²SCAN+rVV10, a gap as narrow as this crystal's is often half the real one, or less."]}, "run_times": {"this_property": ["r²SCAN+rVV10 single point with electric field gradients (12 atoms, 144 k-points): 31 s on 4 vCPUs (Intel Xeon).", "r²SCAN+rVV10 single point (12 atoms, 144 k-points): 41 s on 4 vCPUs (Intel Xeon).", "Together these used 4.8 vCPU-minutes."]}}